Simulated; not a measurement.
{"formula": "C18H16N2S2", "space_group": "P2_1/c", "property": "refractive index and optical absorption", "method": {"name": "r²SCAN+rVV10 by independent particles, moved to HSE06's gap, without excitons, local fields, phonons or spin–orbit coupling", "program": "dft", "known_error": "In our tests on three crystals of molecules or rare-gas atoms the refractive index was 6 to 9% too high, partly because their relaxed cells are denser than the measured ones."}, "notes": ["Local fields, which are strong in a molecule or a molecular ion, would lower the index most along its bonds, and can halve the birefringence.", "The onsets rest on HSE06's gap, which is too narrow in such crystals, and leave out excitons, which lower a real edge and so take back much of that error, or reverse it. In our two tests, that gap lay 0.3 and 0.4 eV above the measured edge of absorption.", "Coordinates of k are in the reciprocal axes of the conventional cell.", "The remaining notes are on the crystal's structure and ground state.", "In a crystal of molecules, the gap in r²SCAN+rVV10 was typically 35 to 45% narrower than by G₀W₀ in our tests."], "structure": {"cell": {"a": 6.984, "b": 6.022, "c": 17.386, "beta": 93.03}, "sites": [["C", "4e", 0.0193, 0.1291, 0.3543], ["C", "4e", 0.092, 0.5836, 0.869], ["C", "4e", 0.1125, 0.2655, 0.3038], ["C", "4e", 0.259, 0.6444, 0.8331], ["C", "4e", 0.2531, 0.1673, 0.5642], ["C", "4e", 0.3419, 0.4939, 0.7845], ["C", "4e", 0.3784, 0.1595, 0.0307], ["C", "4e", 0.4244, 0.5351, 0.5711], ["C", "4e", 0.4549, 0.1921, 0.9591], ["H", "4e", 0.0563, 0.0692, 0.7919], ["H", "4e", 0.1051, 0.6914, 0.1182], ["H", "4e", 0.2494, 0.0173, 0.529], ["H", "4e", 0.3023, 0.1276, 0.6234], ["H", "4e", 0.3226, 0.693, 0.3425], ["H", "4e", 0.3669, 0.5619, 0.6272], ["H", "4e", 0.4192, 0.1581, 0.4269], ["H", "4e", 0.473, 0.5405, 0.7574], ["N", "4e", 0.2706, 0.2087, 0.2685], ["S", "4e", 0.0099, 0.2243, 0.07]], "relaxed_in": "r²SCAN+rVV10", "starting_structure": "a measured one from the Crystallography Open Database"}, "values": {"refractive_index_at_long_wavelengths": 1.88, "electronic_permittivity": 3.53, "refractive_index_at_589_nm": 1.94, "refractive_index_at_589_nm_by_polarisation": {"at 44° from c": 1.68, "along b": 1.98, "at 41° from a": 2.12}, "birefringence_at_long_wavelengths": 0.385, "birefringence_at_589_nm": 0.44, "abbe_number": 19, "onset_of_direct_absorption_at_1_per_μm_eV": 4.25, "onset_above_band_gap_eV": 0.06, "onset_of_direct_absorption_at_10_per_μm_eV": 4.34, "direct_absorption_at_589_nm_per_μm": 0, "efficiency_of_an_ideal_solar_cell_0.5_μm_thick_by_direct_absorption_percent": 0.0}, "ground_state": {"method": "r²SCAN+rVV10", "program": "dft", "energy_above_hull_meV_per_atom": 191, "magnetic_order": "none"}, "notes_on_the_results": {"notes": ["Every transition is moved up by 0.79 eV, which makes the least direct gap 4.25 eV, as in HSE06. The band gap in HSE06 is 4.19 eV, and without phonons nothing is absorbed between the two.", "The transition across r²SCAN+rVV10's least direct gap, at the zone-boundary point k = (0.5, 0.5, 0), is weak: its Kane energy 2|p|²/m is 0.23 eV, as a mean over polarisations. Several states lie at each end, and the Kane energy is summed over those at one end. The first transition at that point whose mean Kane energy is 1 eV or more lies 0.09 eV higher. But absorption is strong just above that gap, so the transition across the least direct gap doesn't describe the edge.", "Some polarisation reaches 1 per μm at 4.25 eV, and at 4.43 eV all of them do, a spread of 0.18 eV. The first polarisation lies along b and the last at 42° from a, 90° apart.", "Up to 11 eV, the mean ε₂, smoothed by 0.1 eV, has peaks of 4.4 at 4.6 eV, 4.7 at 6.0 eV, 1.9 at 7.5 eV and 2.2 at 9.1 eV.", "The remaining notes are on the crystal's structure and ground state.", "Its volume ends 8% smaller than in the measured structure from which it began. The calculation leaves out thermal and zero-point expansion."]}, "run_times": {"this_property": ["HSE06 single point with band energies (76 atoms, 9 k-points, bands at 8 k-points): 33 s on 16 vCPUs (AMD EPYC).", "r²SCAN+rVV10 single point with independent-particle optics (76 atoms, 24 k-points, 289 bands, k·p interpolation between the k-points): 57 s on 16 vCPUs (AMD EPYC).", "r²SCAN+rVV10 single point with independent-particle optics (76 atoms, 24 k-points, 1 k-point for the optics, 105 empty bands): 31 s on 16 vCPUs (AMD EPYC).", "Together these used 32 vCPU-minutes."]}}